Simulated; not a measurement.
{"formula": "GdRuGa3", "space_group": "Pm-3m", "property": "Bader charges", "method": {"name": "r²SCAN, with Bader's analysis of the density", "program": "our DFT code", "known_error": "In our tests on over 100 crystals, our DFT code's and VASP's mean charges of an element differed by 0.01 e in the median, and by about 0.3 e at most, in perchlorates, where our DFT code's match a calculation with all the electrons."}, "notes": ["Sites are numbered by element in the order of the structure's list, and are given only where an element's atoms differ by 0.05 e or more.", "A Bader charge is not an oxidation state: in a salt it's usually smaller, and in an alloy it also counts how the atoms share the space.", "Our own script averages the atoms' charges, and gives any maximum of the density on a bond between two like atoms of a non-metal or metalloid to those atoms.", "Electrons between the atoms, as in an electride, count as an atom's unless the density has a maximum there.", "The remaining notes are on the crystal's structure and ground state.", "A non-collinear magnetic order, of which none was calculated, may be lower.", "r²SCAN can choose the wrong magnetic order in a metal."], "caution": "The crystal's structure or ground state is in some doubt; see the notes after the results.", "structure": {"cell": {"a": 6.415}, "sites": [["Gd", "3c", 0, 0.5, 0.5], ["Ru", "3d", 0.5, 0, 0], ["Ga", "1b", 0.5, 0.5, 0.5], ["Ga", "8g", 0.2076, 0.2076, 0.2076]], "relaxed_in": "r²SCAN", "starting_structure": "a calculated one from the Materials Project"}, "values": {"mean_charges_e": {"Gd": 1.46, "Ru": -0.95, "Ga": -0.17}, "charges_of_unlike_sites_e": {"Ga1": -0.6, "Ga2": -0.12}, "mean_basin_volumes_Å3": {"Gd": 16.7, "Ru": 19.8, "Ga": 17.2}}, "ground_state": {"method": "r²SCAN", "program": "our DFT code", "energy_above_hull_meV_per_atom": 17, "magnetic_order": "ferrimagnetic", "kind_of_order_is_decided_in_this_method": false}, "notes_on_the_results": {"notes": ["The remaining notes are on the crystal's structure and ground state.", "The magnetic order is undecided, since the lowest states are too close to rank with confidence."]}, "run_times": {"this_property": ["Our DFT code, r²SCAN single point with Bader charges (15 atoms, 500 k-points, spin-polarised): 86 s on 16 vCPUs (AMD EPYC)."]}}